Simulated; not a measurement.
{"series": "S in place of the N on the dangling bonds in a stack of SiO₂ on the polar faces of Al₀.₂₅Ga₀.₇₅N", "what_changes": "the site", "about": "These values are gathered from the members' own records, and the series may have further members that aren't given here. A pair of members is compared in the methods that have both. The methods disagree on it if two put it in opposite orders, each by more than any stated margin, and it's otherwise too close to tell if one is within that margin. Signs are counted likewise. A percentage is null where the mean size is within the margin. Agreement between methods doesn't show that they're right.", "quantities": [{"quantity": "the energy that passivation takes up, in eV, with atoms exchanged with their elements and the Fermi level at mid-gap in Al₀.₂₅Ga₀.₇₅N", "methods_and_checks": ["Plane-wave PAW DFT, with waves that fade out about a cutoff of 510 eV and end at 561, the one k-point (¼, ¼, ¼) and 0.01 eV of Gaussian smearing. The meta-GGA r²SCAN and the screened hybrid HSE06 each relaxed all the atoms, at a fixed lattice. The learned potential PET-MAD proposed the forms. Each defect is in its lowest held charge, and a group such as OH is whole unless a note says otherwise. A layer's band edges are calculated apart, in the same functional on a k-mesh, and lined up by the potential at its inner atoms. They are the bulk material's, and lack a thin layer's confinement, though a monolayer's are those of the lone sheet. A crystal's have r²SCAN's shift from spin–orbit coupling, which nothing else has, and a glass's lie in the tails of its bands. Against 10 measured activation energies of H₂'s reaction with dangling bonds and of the H's loss, with zero-point terms, HSE06 was 0.35 eV off on average (16% of their size). That missed our marks, but beat predicting no change between like cases. The others' mean misses were: HISS 0.36 eV (17%), r²SCAN 0.39 eV (18%). At the Si and Ge of a channel, its barriers counted from H₂ in the gas were on average 0.33 eV too low (21%), and its energies to free an H atom 0.48 eV too high (18%). Some of the measured barriers count from H₂ dissolved in the oxide, which could move that first error by 0.1 eV (6%) either way. Those are all in Si, SiGe, SiC or SiO₂, and no other material's, passivant's or step's energy was checked. r²SCAN's anharmonic X–H stretches were on average 2.6% from 12 measured ones, some of them on free surfaces. That failed our check, as it did no better between like cases than predicting no change. Against 10 measured levels of dangling bonds at Si and SiC under SiO₂, HSE06 was 0.58 eV off on average (28% of the gap). That failed our check, as it did no better between like cases than predicting no change. On Si its +1/0 levels were on average 0.31 eV too low (28%), and its 0/−1 levels 0.13 eV too high (12%). On SiC those of a C adatom over a second-layer C, which may not be the measured centre, were 2.01 eV too high (62%). On the hollow site, which was tried afterwards, its +1/0 level was 0.43 eV too low (13%), and its 0/−1 level 0.92 eV too high (28%). Against 46 measured levels of main-group defects in bulk crystals, placed in the middle of such stacks' channels, HSE06 gave a value for 43, and was 0.13 eV off on average (7% of the gap). That missed our marks, but beat predicting no change between like cases. Against 24 measured levels of transition metals placed likewise, HSE06 was 0.18 eV off on average (13% of the gap). That passed our check. Against 9 measured levels in insulators, which are less surely assigned, HSE06 gave a value for 7, and was 0.54 eV off on average (8% of the insulator's calculated gap), mostly too low. That missed our marks, but beat predicting no change between like cases. Against 36 measured valence offsets at insulators, HSE06 was 0.73 eV off on average (36% of their size), mostly too low. That missed our marks, but beat predicting no change between like cases. HSE06's isotropic hyperfine couplings were a median of 22% from 9 measured ones. That missed our marks, but beat predicting no change between like cases. For SiO₂ on the polar faces of Al₀.₂₅Ga₀.₇₅N, the HSE06 barrier for holes from Al₀.₂₅Ga₀.₇₅N into amorphous SiO₂, at its (0001) face, is 2.27 eV (70%) under one laboratory's measurement."], "members": [{"member": "a dangling bond on N, backed by three Ga, at H173, 1.1 Å into the Al₀.₂₅Ga₀.₇₅N from interface 2, the N face, (000-1), of Al₀.₂₅Ga₀.₇₅N under SiO₂", "HSE06": -1.54, "HISS": -1.56, "r²SCAN": -1.33}, {"member": "a dangling bond on N, backed by three Ga, at H176, 1.1 Å into the Al₀.₂₅Ga₀.₇₅N from interface 2, the N face, (000-1), of Al₀.₂₅Ga₀.₇₅N under SiO₂", "note": "Bare: In HSE06's charge +1 every held start rebonded, so that the defect left the site at which it was made, or spread into the glass. A level to a charge that stayed includes that rearrangement, which needn't be undone when the carrier returns. Bare: In charge +1 the atoms ended in different forms in HSE06 and r²SCAN, so part of their difference is one of structure. With the passivant: In HSE06's charge +2 every held start rebonded, so that the defect left the site at which it was made, or spread into the glass. A level to a charge that stayed includes that rearrangement, which needn't be undone when the carrier returns. ", "HSE06": -0.95, "HISS": -0.94, "r²SCAN": -0.76}, {"member": "a dangling bond on N, backed by two Al and one Ga, at H174, 1.0 Å into the Al₀.₂₅Ga₀.₇₅N from interface 2, the N face, (000-1), of Al₀.₂₅Ga₀.₇₅N under SiO₂", "note": "At mid-gap HSE06 has the charge −1 when bare, and 0 with the passivant. With the passivant: In HSE06's charge +2 every held start rebonded, so that the defect left the site at which it was made, or spread into the glass. A level to a charge that stayed includes that rearrangement, which needn't be undone when the carrier returns.", "HSE06": -1.1, "HISS": -1.17, "r²SCAN": -0.79}, {"member": "a dangling bond on N, backed by two Ga and one Al, at H175, 1.1 Å into the Al₀.₂₅Ga₀.₇₅N from interface 2, the N face, (000-1), of Al₀.₂₅Ga₀.₇₅N under SiO₂", "note": "At mid-gap HSE06 has the charge −1 when bare, and 0 with the passivant.", "HSE06": -1.51, "HISS": -1.54, "r²SCAN": -1.21}], "agreement": {"margin": 0.05, "all methods": {"on_each_member's_sign": {"agree": 4, "disagree": 0}, "on_each_pair's_order": {"agree": 4, "disagree": 0, "too_close_to_tell": 2}}, "HISS against HSE06": {"on_each_member's_sign": {"agree": 4, "disagree": 0}, "on_each_pair's_order": {"agree": 5, "disagree": 0, "too_close_to_tell": 1}, "mean_difference": -0.0275, "mean_absolute_difference_as_percent_of_the_mean_size": 2.5, "mean_absolute_difference_in_changes_between_members_as_percent_of_their_mean_size": 11.5}, "r²SCAN against HSE06": {"on_each_member's_sign": {"agree": 4, "disagree": 0}, "on_each_pair's_order": {"agree": 4, "disagree": 0, "too_close_to_tell": 2}, "mean_difference": 0.253, "mean_absolute_difference_as_percent_of_the_mean_size": 19.8, "mean_absolute_difference_in_changes_between_members_as_percent_of_their_mean_size": 20.6}}}]}